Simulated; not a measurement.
{"formula": "Y4Ga3Al", "space_group": "Pmm2", "property": "magnetic ground state among collinear orders", "method": {"name": "r²SCAN", "program": "dft", "known_error": "On metals with no moment on V to Ni or in an f shell in our tests, it told rightly whether a magnet has a net moment or is an antiferromagnet in 4 of 7, gave moments to 7 of 18 that have no magnetic order, and made weak magnets' moments several times too large. Its competing phases and elements may have used any of our builds. Put on one zero, their energies agreed within 0.13 meV per atom in nine of ten, but about one magnetic run in fifty ended in another state."}, "notes": ["The moments are spins alone, and a site's is that within a sphere whose radius is about 0.4 of its atom's shortest bond.", "A label such as Y1 counts that element's sites, in the structure's order.", "The polarisation is averaged over about 0.1 eV."], "caution": "Some of these results are doubtful; see the notes after them.", "structure": {"cell": {"a": 4.088, "b": 4.341, "c": 10.945}, "sites": [["Y", "1a", 0, 0, 0], ["Y", "1b", 0, 0.5, 0.4965], ["Y", "1c", 0.5, 0, 0.7164], ["Y", "1d", 0.5, 0.5, 0.2207], ["Ga", "1a", 0, 0, 0.286], ["Ga", "1b", 0, 0.5, 0.7817], ["Ga", "1c", 0.5, 0, 0.4327], ["Al", "1d", 0.5, 0.5, 0.9271]], "relaxed_in": "r²SCAN", "starting_structure": "a calculated one from the Alexandria database"}, "values": {"magnetic_order": "ferromagnetic", "kind_of_order_is_decided_in_this_method": true, "net_moment_μB_per_formula_unit": 1.02, "magnetisation_T": 0.061, "site_moments_μB": {"Y1": 0.12, "Y2": 0.08, "Y3": 0.08, "Y4": 0.11}, "spin_polarisation_at_fermi_level_percent": 36, "list_of_orders": [{"order": "parallel spins", "energy_meV_per_magnetic_atom": 0}, {"order": "no moments", "energy_meV_per_magnetic_atom": 11.7}]}, "ground_state": {"method": "r²SCAN", "program": "dft", "energy_above_hull_meV_per_atom": 2}, "notes_on_the_results": {"notes": ["By their coarse meshes of k-points, the list's energies can be several meV off.", "DFT often gives a metal weak moments that the real one lacks, so this one's may not be real.", "This is the lowest state found from seven collinear starts. The list's distances and energies, per Y, are from rougher runs with fewer k-points, on the structure relaxed from parallel spins. With the two compared states relaxed and with the full k-points, the best other state lies 10.6 meV per Y higher."]}}